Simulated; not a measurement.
{"material": "PtTeS on MoTe₂", "family": "stacked monolayers of transition-metal dichalcogenides", "design": {"first": "MoTe2", "second": "PtTeS"}, "what": "The band offsets of one monolayer on another. The barrier for an electron is the second sheet's conduction edge less the first's, and for a hole the first's valence edge less the second's. Where a sheet's two faces are of different elements, the one named last faces the other sheet. A polar sheet's free structure may be given either way up. No sheet's stability was tested. Structures are Cartesian, in Å.", "method": "Each free sheet is relaxed in r²SCAN+rVV10 within its structure type, after a rough relaxation in PBEsol. Its band edges against the vacuum are HSE06's, with r²SCAN's shift by spin–orbit coupling. A slightly strained common cell, relaxed in r²SCAN+rVV10, adds the dipole that joining makes. It stands for a twisted or incommensurate stack, on which the spacing and binding depend. The sheets' mixing of states and screening of each other are left out, as are excitons, and an alloy is one ordered cell. All is in VASP, without spin polarisation.", "check_against_measurements": {"summary": "Five measured barriers for electrons, all between dichalcogenides of Mo, W or Pt, were missed by 0.07 eV on average, and the difference between two that share a sheet by 0.13 eV, against 0.29 for predicting no change. Three are differences of excitons' energies that neglect their binding, so are probably too small (Baranowski 2017, Catanzaro 2023, Zhao 2024), one is converted from a valence offset (Li 2021, with Goryca 2019's gaps), and the only one from tunnelling spectra was missed by 0.26 eV (Zhang 2025). No polar sheet, no sheet of Zr, Hf or Pd, and no gap or binding energy was checked.", "properties": {"barrier for electrons": {"bar": "missed, with only five measured junctions and four independent changes, where it asks for six of each (their error in a change was 0.13 eV, against 0.29 for predicting none)", "least_change_taken_as_resolved": "0.3 eV"}}, "failed": {"barrier for holes": "an error in a change of 1.12 eV, against a bar of 0.35 and 1.07 for predicting no change, mostly through three doubtful measurements among nine"}}, "caution": "Some of these results are doubtful; see the notes after them.", "first": {"name": "MoTe2", "formula": "MoTe2", "structure_type": "trigonal prisms, like MoS₂", "edges_against_the_facing_vacuum_eV": {"r2SCAN": {"valence": -5.036, "conduction": -3.867}, "HSE06": {"valence": -5.216, "conduction": -3.713}, "HSE06_with_spin_orbit_shift": {"valence": -5.084, "conduction": -3.716}}, "edges_in_this_cell's_zone": ["K", "K"], "gap_eV": 1.367, "least_direct_gap_eV": 1.367, "vacuum_rise_from_far_to_facing_side_eV": 0.0, "before_relaxing": {"symbols": ["Te", "Mo", "Te"], "cell": [[3.5894, 0.0, 0.0], [-1.7947, 3.108512, 0.0], [0.0, 0.0, 17.58497]], "positions": [[0.0, 2.072341, 7.0], [0.0, 0.0, 8.792485], [0.0, 2.072341, 10.58497]]}, "relaxed": {"symbols": ["Te", "Mo", "Te"], "cell": [[3.542262, 0.0, 0.0], [-1.771131, 3.067689, 0.0], [0.0, 0.0, 17.591053]], "positions": [[-0.0, 2.045126, 7.0], [-0.0, 0.0, 8.795526], [-0.0, 2.045126, 10.591053]]}}, "second": {"name": "PtTeS", "formula": "PtTeS", "structure_type": "octahedra, like CdI₂", "edges_against_the_facing_vacuum_eV": {"r2SCAN": {"valence": -6.576, "conduction": -5.498}, "HSE06": {"valence": -6.78, "conduction": -5.339}, "HSE06_with_spin_orbit_shift": {"valence": -6.597, "conduction": -5.367}}, "edges_in_this_cell's_zone": ["Γ", "K"], "gap_eV": 1.23, "least_direct_gap_eV": 1.786, "vacuum_rise_from_far_to_facing_side_eV": 1.621, "before_relaxing": {"symbols": ["S", "Pt", "Te"], "cell": [[3.4463, 0.0, 0.0], [-1.72315, 2.984583, 0.0], [0.0, 0.0, 17.243592]], "positions": [[-0.0, 1.989722, 7.0], [0.0, 0.0, 8.359818], [1.72315, 0.994861, 10.243592]]}, "relaxed": {"symbols": ["S", "Pt", "Te"], "cell": [[3.755893, 0.0, 0.0], [-1.877947, 3.252699, 0.0], [0.0, 0.0, 16.6527]], "positions": [[-0.0, 2.168466, 7.0], [-0.0, 0.0, 8.208981], [1.877947, 1.084233, 9.6527]]}}, "alignment": "type II or III, which this method doesn't settle. In the free sheets the conduction edge of PtTeS is 0.28 eV below the valence edge of MoTe₂, and with the dipole it is 0.21 eV above", "barriers_from_first_into_second_eV": {"electron": -1.161, "hole": 1.024}, "stack": {"principal_strains": [[0.0094, 0.0094], [-0.0091, -0.0091]], "spacing_A": 3.471, "rigid_binding_meV_per_A2": 17.27, "rise_of_second_sheet_by_the_dipole_eV": 0.49, "before_relaxing": {"symbols": ["Te", "Mo", "Te", "Te", "Mo", "Te", "Te", "Mo", "Te", "Te", "Mo", "Te", "Te", "Mo", "Te", "Te", "Mo", "Te", "Te", "Mo", "Te", "Te", "Mo", "Te", "Te", "Mo", "Te", "Te", "Mo", "Te", "Te", "Mo", "Te", "Te", "Mo", "Te", "Te", "Mo", "Te", "S", "Pt", "Te", "S", "Pt", "Te", "S", "Pt", "Te", "S", "Pt", "Te", "S", "Pt", "Te", "S", "Pt", "Te", "S", "Pt", "Te", "S", "Pt", "Te", "S", "Pt", "Te", "S", "Pt", "Te", "S", "Pt", "Te", "S", "Pt", "Te"], "cell": [[12.891855, 0.0, 0.0], [-6.445928, 11.164675, 0.0], [0.0, 0.0, 23.735753]], "positions": [[-1.487522, 8.874485, 7.0], [-2.975044, 10.305854, 8.795526], [-1.487522, 8.874485, 10.591053], [1.983362, 8.015664, 7.0], [0.49584, 9.447032, 8.795526], [1.983362, 8.015664, 10.591053], [5.454246, 7.156843, 7.0], [3.966724, 8.588211, 8.795526], [5.454246, 7.156843, 10.591053], [8.92513, 6.298022, 7.0], [7.437608, 7.72939, 8.795526], [8.92513, 6.298022, 10.591053], [-0.495841, 5.4392, 7.0], [-1.983362, 6.870569, 8.795526], [-0.495841, 5.4392, 10.591053], [2.975043, 4.580379, 7.0], [1.487522, 6.011748, 8.795526], [2.975043, 4.580379, 10.591053], [6.445927, 3.721558, 7.0], [4.958406, 5.152927, 8.795526], [6.445927, 3.721558, 10.591053], [9.916811, 2.862737, 7.0], [8.42929, 4.294106, 8.795526], [9.916811, 2.862737, 10.591053], [0.495841, 2.003916, 7.0], [-0.991681, 3.435285, 8.795526], [0.495841, 2.003916, 10.591053], [3.966725, 1.145095, 7.0], [2.479203, 2.576463, 8.795526], [3.966725, 1.145095, 10.591053], [7.437609, 0.286274, 7.0], [5.950087, 1.717642, 8.795526], [7.437609, 0.286274, 10.591053], [4.462565, 10.592127, 7.0], [9.420971, 0.858821, 8.795526], [4.462565, 10.592127, 10.591053], [-4.958406, 9.733306, 7.0], [0.0, 0.0, 8.795526], [-4.958406, 9.733306, 10.591053], [8.90457, 0.17, 14.083053], [9.978891, 2.030779, 15.292034], [7.830248, 2.030779, 16.735753], [5.681606, 5.752338, 14.083053], [6.755927, 7.613116, 15.292034], [4.607284, 7.613117, 16.735753], [5.681606, 2.030779, 14.083053], [6.755927, 3.891558, 15.292034], [4.607284, 3.891559, 16.735753], [-0.764322, 9.473896, 14.083053], [6.755927, 0.17, 15.292034], [4.607284, 0.17, 16.735753], [2.458642, 7.613117, 14.083053], [3.532963, 9.473896, 15.292034], [1.38432, 9.473896, 16.735753], [2.458642, 3.891558, 14.083053], [3.532964, 5.752337, 15.292034], [1.384321, 5.752338, 16.735753], [2.458642, 0.17, 14.083053], [3.532964, 2.030779, 15.292034], [1.384321, 2.030779, 16.735753], [-0.764322, 5.752338, 14.083053], [0.31, 7.613116, 15.292034], [-1.838643, 7.613117, 16.735753], [-0.764322, 2.030779, 14.083053], [0.31, 3.891558, 15.292034], [-1.838643, 3.891559, 16.735753], [5.681606, 9.473896, 14.083053], [0.31, 0.17, 15.292034], [11.053212, 0.17, 16.735753], [-3.987285, 7.613117, 14.083053], [-2.912964, 9.473896, 15.292034], [-5.061607, 9.473896, 16.735753], [8.904569, 3.891558, 14.083053], [-2.912964, 5.752337, 15.292034], [7.830248, 5.752338, 16.735753]]}, "relaxed": {"symbols": ["Te", "Mo", "Te", "Te", "Mo", "Te", "Te", "Mo", "Te", "Te", "Mo", "Te", "Te", "Mo", "Te", "Te", "Mo", "Te", "Te", "Mo", "Te", "Te", "Mo", "Te", "Te", "Mo", "Te", "Te", "Mo", "Te", "Te", "Mo", "Te", "Te", "Mo", "Te", "Te", "Mo", "Te", "S", "Pt", "Te", "S", "Pt", "Te", "S", "Pt", "Te", "S", "Pt", "Te", "S", "Pt", "Te", "S", "Pt", "Te", "S", "Pt", "Te", "S", "Pt", "Te", "S", "Pt", "Te", "S", "Pt", "Te", "S", "Pt", "Te", "S", "Pt", "Te"], "cell": [[12.891855, 0.0, 0.0], [-6.445928, 11.164675, 0.0], [0.0, 0.0, 23.739608]], "positions": [[-1.488678, 8.874834, 7.000914], [-2.977727, 10.307089, 8.786061], [-1.493143, 8.869792, 10.564343], [1.983138, 8.016461, 7.000344], [0.491659, 9.449448, 8.78169], [1.976789, 8.021126, 10.558411], [5.454175, 7.157775, 7.001522], [3.967051, 8.590644, 8.784538], [5.452411, 7.160156, 10.571781], [8.924333, 6.297804, 7.00161], [7.438084, 7.729426, 8.786997], [8.92467, 6.289649, 10.571048], [-0.496421, 5.438841, 7.0], [-1.98556, 6.868667, 8.781633], [-0.49299, 5.43453, 10.554974], [2.975593, 4.580546, 7.000704], [1.488842, 6.012749, 8.779264], [2.981246, 4.586848, 10.562952], [6.44593, 3.721596, 7.000836], [4.96205, 5.155108, 8.783524], [6.447544, 3.722014, 10.576536], [9.916633, 2.862276, 7.000945], [8.429615, 4.291506, 8.784362], [9.918116, 2.859198, 10.572192], [0.496006, 2.003119, 7.001724], [-0.991176, 3.431021, 8.782325], [0.502656, 2.004996, 10.570238], [3.966481, 1.144811, 7.001483], [2.481125, 2.57722, 8.784312], [3.969443, 1.146926, 10.57455], [7.43695, 0.286803, 7.001291], [5.948943, 1.719422, 8.784777], [7.43138, 0.288267, 10.573406], [4.462636, 10.592486, 7.002198], [9.419099, 0.857689, 8.785268], [4.458705, 10.595805, 10.574819], [-4.958945, 9.7335, 7.002672], [-0.000115, -0.000765, 8.788056], [-4.958953, 9.731402, 10.576772], [8.908082, 0.171016, 14.037829], [9.979149, 2.03115, 15.262692], [7.830483, 2.032667, 16.739608], [5.683689, 5.744947, 14.037833], [6.755964, 7.61368, 15.260062], [4.607692, 7.612989, 16.733048], [5.684345, 2.029284, 14.035256], [6.756054, 3.890995, 15.262812], [4.608648, 3.888258, 16.737666], [-0.756738, 9.481222, 14.043321], [6.756971, 0.171053, 15.264894], [4.609094, 0.169636, 16.735768], [2.46544, 7.606397, 14.048621], [3.535369, 9.475095, 15.262177], [1.386509, 9.476176, 16.735393], [2.455045, 3.885181, 14.044585], [3.534536, 5.751382, 15.266335], [1.384432, 5.75131, 16.734105], [2.458583, 0.171742, 14.035312], [3.533978, 2.029064, 15.262493], [1.385382, 2.029885, 16.732795], [-0.769456, 5.757223, 14.052617], [0.310472, 7.614094, 15.267077], [-1.83953, 7.614288, 16.733681], [-0.772472, 2.029853, 14.039297], [0.310436, 3.889778, 15.265292], [-1.840809, 3.891861, 16.735552], [5.684335, 9.471332, 14.033882], [0.310662, 0.169213, 15.259932], [11.053044, 0.171693, 16.73301], [-3.985874, 7.617794, 14.038062], [-2.913461, 9.474317, 15.261256], [-5.061488, 9.473317, 16.730418], [8.899649, 3.894877, 14.037222], [-2.915318, 5.752536, 15.265954], [7.82695, 5.751296, 16.736422]]}}, "notes_on_the_results": {"warnings": ["Whatever its alignment is said to be, the junction has next to no gap, by HSE06's or r²SCAN's edges or at the k-points of the strained stack. Electrons can then cross between the sheets, which the stack's coarse k-mesh counts badly, so the dipole, the barriers and the type of alignment are unreliable."]}, "run_times": ["r²SCAN+rVV10 relaxation of a free sheet in VASP, on 9×9 k-points (3 atoms): 271 s on 16 vCPUs (Intel Xeon).", "r²SCAN and HSE06 bands of a free sheet in VASP, on 18×18 k-points (3 atoms): 262 s on 16 vCPUs (Intel Xeon).", "r²SCAN bands of a free sheet with spin–orbit coupling in VASP, on 36×36 k-points (3 atoms): 440 s on 16 vCPUs (Intel Xeon).", "r²SCAN+rVV10 relaxation of a free sheet in VASP, on 8×8 k-points (3 atoms): 341 s on 16 vCPUs (Intel Xeon).", "r²SCAN and HSE06 bands of a free sheet in VASP, on 12×12 k-points (3 atoms): 122 s on 16 vCPUs (AMD EPYC).", "r²SCAN bands of a free sheet with spin–orbit coupling in VASP, on 24×24 k-points (3 atoms): 206 s on 16 vCPUs (Intel Xeon).", "r²SCAN+rVV10 search for the stack's spacing in VASP, on 2×2 k-points (75 atoms): 562 s on 60 vCPUs (Intel Xeon).", "r²SCAN+rVV10 relaxation of the stack in VASP, on 2×2 k-points (75 atoms): 1,083 s on 60 vCPUs (Intel Xeon).", "r²SCAN+rVV10 energy and dipole of the stack in VASP, on 2×2 k-points (75 atoms): 1,178 s on 60 vCPUs (AMD EPYC).", "r²SCAN+rVV10 energy and dipole of the stack's lower sheet in VASP, on 2×2 k-points (39 atoms): 406 s on 60 vCPUs (Intel Xeon).", "r²SCAN+rVV10 energy and dipole of the stack's upper sheet in VASP, on 2×2 k-points (36 atoms): 963 s on 60 vCPUs (AMD EPYC)."]}